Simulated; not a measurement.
{"formula": "Ca3Rh7Ga2", "space_group": "R-3m", "property": "electric field gradients and quadrupole couplings", "method": {"name": "r²SCAN", "program": "dft", "known_error": "In our tests on 74 crystals, 83 quadrupole couplings of various elements lay typically 10% from the measured ones, and within 25% four times in five, though small ones can be far off."}, "notes": ["The gradients are for atoms at rest. Vzz is the tensor's principal value of largest size. A coupling is the size of eQVzz/h, for the isotope's tabulated quadrupole moment Q (Stone, IAEA, INDC(NDS)-0833, 2021). A site's number counts its element's sites in the structure's order."], "structure": {"cell": {"a": 5.427, "c": 24.321}, "sites": [["Ca", "3a", 0, 0, 0], ["Ca", "6c", 0, 0, 0.1398], ["Rh", "3b", 0, 0, 0.5], ["Rh", "18h", 0.1647, 0.8353, 0.2524], ["Ga", "6c", 0, 0, 0.335]], "relaxed_in": "r²SCAN", "starting_structure": "a guess, made by putting other elements into another crystal's structure, and relaxing or resizing it with learned potentials"}, "values": {"sites": {"Ca1": {"Vzz_1e21_V_per_m2": 0.63, "asymmetry": 0.0, "isotope": "43Ca", "quadrupole_coupling_size_MHz": 0.618, "highest_NQR_line_MHz": 0.132}, "Ca2": {"Vzz_1e21_V_per_m2": 0.23, "asymmetry": 0.0, "isotope": "43Ca", "quadrupole_coupling_size_MHz": 0.226, "highest_NQR_line_MHz": 0.048}, "Rh1": {"Vzz_1e21_V_per_m2": -1.55, "asymmetry": 0.0}, "Rh2": {"Vzz_1e21_V_per_m2": -6.21, "asymmetry": 0.19}, "Ga": {"Vzz_1e21_V_per_m2": -11.5, "asymmetry": 0.0, "Vzz_axis": "along c", "isotope": "69Ga", "quadrupole_coupling_size_MHz": 47.4, "highest_NQR_line_MHz": 23.7}}}, "ground_state": {"method": "r²SCAN", "program": "dft", "energy_above_hull_meV_per_atom": 0, "magnetic_order": "none"}, "notes_on_the_results": {"notes": ["By Löwdin's projections, Ga's p orbital along the axis of Vzz holds 0.86 electrons, and the two across it 0.66 each on average. These counts move charge from anions to cations, so they compare only between sites with like neighbours, and to about 0.03 electron. In our tests an imbalance of under 0.2 electron followed the gradient poorly.", "At Ca1, Ca2, Rh1 and Rh2, a coarser mesh of k-points may change the gradient by up to a quarter, or by 0.04 × 10²¹ V/m² where it is small."]}, "run_times": {"this_property": ["r²SCAN single point with electric field gradients (12 atoms, 1,323 k-points): 17 s on 16 vCPUs (AMD EPYC).", "r²SCAN single point with electric field gradients (12 atoms, 500 k-points): 25 s on 4 vCPUs (AMD EPYC).", "r²SCAN single point (12 atoms, 500 k-points): 33 s on 4 vCPUs (AMD EPYC).", "Together these used 8.4 vCPU-minutes."]}}